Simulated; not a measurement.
{"formula": "SrYAu2Ga4", "space_group": "Amm2", "property": "plasma frequency and Fermi velocity", "method": {"name": "r²SCAN", "program": "The DFT code and BoltzTraP2 26.3.1", "known_error": "In our tests on 28 metals, its plasma frequencies missed the measured ones by 13% in the median and were mostly too high, most of all in the magnets Fe and FeSn, at 1.7 and 2.6 times the measured."}, "notes": ["BoltzTraP2 interpolated the bands from 1540 irreducible k-points. The sums over the Fermi surface are at 300 K, without spin–orbit coupling. The plasma frequency is Drude's, unscreened. All electrons are taken to have one mean free path λ, which isn't calculated. Correlations that make electrons heavier are left out."], "structure": {"cell": {"a": 6.706, "b": 4.576, "c": 10.45}, "sites": [["Sr", "2a", 0, 0, 0], ["Y", "2b", 0.5, 0, 0.1888], ["Au", "2a", 0, 0, 0.2926], ["Au", "2b", 0.5, 0, 0.8922], ["Ga", "4c", 0.199, 0, 0.7124], ["Ga", "4c", 0.3084, 0, 0.4679]], "relaxed_in": "r²SCAN", "starting_structure": "a calculated one from the Open Quantum Materials Database"}, "values": {"plasma_frequency_eV": 3.6, "rms_fermi_velocity_1e5_m_per_s": 6.58, "resistivity_times_mean_free_path_1e-16_ohm_m2": 26.3, "lowest_plasma_frequency_eV": 3.52, "highest_plasma_frequency_eV": 3.68, "resistivity_times_mean_free_path_along_best_axis_1e-16_ohm_m2": 23.3, "resistivity_times_mean_free_path_along_worst_axis_1e-16_ohm_m2": 28.3}, "ground_state": {"method": "r²SCAN", "program": "dft", "energy_above_hull_meV_per_atom": 74, "magnetic_order": "none"}, "notes_on_the_results": {"notes": ["The plasma frequency is 3.68 eV along b, 3.59 along c and 3.52 along a, with a root mean square of 3.60. On their own k-mesh, these sums have 0.23 states per eV and atom at the Fermi level.", "The resistivity times λ is 23.3 × 10⁻¹⁶ Ω m² along b, 27.8 along a and 28.3 along c, with a harmonic mean of 26.3."]}, "run_times": {"this_property": ["r²SCAN single point with band energies (8 atoms, 300 k-points, bands at 90 k-points): 25 s on 4 vCPUs (AMD EPYC).", "r²SCAN single point with band energies, 6 runs (8 atoms, 300 k-points): from 17 s (bands at 548 k-points) to 45 s (bands at 1,540 k-points) on 16 vCPUs (AMD EPYC), summing to 2.6 min.", "BoltzTraP2, band interpolation and Boltzmann transport, 4 runs (8 atoms, 6 bands): from 6 s (90 irreducible k-points) to 17 s (1,540 irreducible k-points) on 4 vCPUs (AMD EPYC), summing to 42 s.", "Together these used 46 vCPU-minutes."]}}